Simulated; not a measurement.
{"formula": "RaGeTeO6", "space_group": "P-6c2", "property": "electric field gradients and quadrupole couplings", "method": {"name": "r²SCAN", "program": "dft", "known_error": "In our tests on 74 crystals, 83 quadrupole couplings of various elements lay typically 10% from the measured ones, and within 25% four times in five, though small ones can be far off."}, "notes": ["The gradients are for atoms at rest. Vzz is the tensor's principal value of largest size. A coupling is the size of eQVzz/h, for the isotope's tabulated quadrupole moment Q (Stone, IAEA, INDC(NDS)-0833, 2021).", "Spin–orbit coupling is left out, which can move the gradients at and beside Te. In our tests it moved some heavy elements' by next to nothing, and Bi's in Bi₂Se₃ by over half.", "We haven't compared a gradient at Ra with measurement, so the known error doesn't cover it.", "The remaining notes are on the crystal's structure and ground state.", "Nearly all the compounds of Ra from which the hull is built are copies of like elements' compounds, so a missing competing phase is likelier than usual.", "The gap in r²SCAN is typically 20 to 30% too narrow, by our tests."], "structure": {"cell": {"a": 5.125, "c": 12.038}, "sites": [["Ra", "2b", 0, 0, 0.25], ["Ge", "2c", "1/3", "2/3", 0], ["Te", "2e", "2/3", "1/3", 0], ["O", "12l", 0.0038, 0.3912, 0.0905]], "relaxed_in": "r²SCAN", "starting_structure": "a guess, made by putting other elements into another crystal's structure, with its cell estimated from like compounds, by learned potentials and a fit to DFT's volumes"}, "values": {"sites": {"Ra": {"Vzz_1e21_V_per_m2": -41.3, "asymmetry": 0.0}, "Ge": {"Vzz_1e21_V_per_m2": 0.71, "asymmetry": 0.0, "isotope": "73Ge", "quadrupole_coupling_size_MHz": 3.35, "highest_NQR_line_MHz": 0.559}, "Te": {"Vzz_1e21_V_per_m2": 2.17, "asymmetry": 0.0}, "O": {"Vzz_1e21_V_per_m2": 10.2, "asymmetry": 0.78, "Vzz_axis": "at 56° to its shortest bond (to Ge)", "isotope": "17O", "quadrupole_coupling_size_MHz": 6.3, "highest_NQR_line_MHz": 1.73}}}, "ground_state": {"method": "r²SCAN", "program": "dft", "energy_above_hull_meV_per_atom": 0, "magnetic_order": "none"}, "notes_on_the_results": {"notes": ["By Löwdin's projections, O's p orbital along the axis of Vzz holds 1.49 electrons, and the two across it 1.77 each on average. These counts move charge from anions to cations, so they compare only between sites with like neighbours, and to about 0.03 electron. In our tests such counts followed large changes of a gradient, but not always those of about 10%."]}, "run_times": {"this_property": ["r²SCAN single point with electric field gradients (18 atoms, 192 k-points): 34 s on 4 vCPUs (Intel Xeon).", "r²SCAN single point (18 atoms, 192 k-points): 48 s on 4 vCPUs (Intel Xeon).", "Together these used 5.5 vCPU-minutes."]}}